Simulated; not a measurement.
{"formula": "Li4MgPt2In", "space_group": "P-4m2", "property": "orbital make-up of the electronic states", "method": {"name": "r²SCAN, with Löwdin's projections of the states", "program": "our DFT code", "known_error": "In our tests on 61 crystals, our DFT code and VASP agreed within 0.05 eV on a centre and 1 point on a share nine times in ten, but another choice of orbitals often changes a share by 10 to 60% of itself, and typically moves a centre by 0.1 eV, or by 0.3 for an early metal's d and 0.7 for a metal's p."}, "notes": ["Our DFT code projects the states on free atoms' orbitals, made orthogonal by Löwdin's method, and our own script averages over energy, so counts and shares are approximate.", "A shell's centre is the mean energy of the middle 80% of its filled states, over all its element's atoms, and its marks are the means around their 10% and 90% points. Its count includes its share of the bonds, so a formally empty shell has one too.", "Energies are from the Fermi level, and states are counted down to −12 eV, or −17 for In 5s and In 5p. A shell may have gaps between its marks, so its centre is a mean and needn't be a level. Weight in a distant band can pull a mark far out, and the centre too.", "Densities of states are of both spins, and are converged to about 5%, except beside narrow peaks and in dips. Those at the Fermi level are averaged over about 0.1 eV, so beside a steep edge they take in its tail.", "These states are calculated without spin–orbit coupling, which would split In 5p and Pt 5d."], "caution": "Some of these results are doubtful; see the notes after them.", "values": {"filled_shells": {"Pt 5d": {"electrons_per_atom": 9.4, "centre_eV": -3.05, "lower_mark_eV": -3.8, "upper_mark_eV": -2.3}, "In 5s": {"electrons_per_atom": 1.3, "centre_eV": -5.95, "lower_mark_eV": -7.7, "upper_mark_eV": -1.5}, "In 5p": {"electrons_per_atom": 2.6, "centre_eV": -2.83, "lower_mark_eV": -5.1, "upper_mark_eV": -0.4}}, "states_at_the_fermi_level_per_eV_per_atom": 0.31, "mean_states_per_eV_per_atom_in_ranges_from_the_fermi_level": {"−1.5 to 0 eV": 0.25, "−0.3 to 0 eV": 0.28, "0 to 0.3 eV": 0.34, "0 to 1.5 eV": 0.31}, "shares_at_the_fermi_level_percent": {"In 5p": 30, "Pt 5d": 15, "In 5s": 3, "the rest": 51}, "states_at_the_fermi_level_per_eV_per_atom_of_its_element": {"Pt 5d": 0.19, "In 5s": 0.083, "In 5p": 0.75}}, "structure": {"cell": {"a": 4.47, "c": 6.212}, "sites": [["Li", "1a", 0, 0, 0], ["Li", "1c", 0.5, 0.5, 0.5], ["Li", "2g", 0, 0.5, 0.2424], ["Mg", "1b", 0.5, 0.5, 0], ["Pt", "2g", 0, 0.5, 0.7526], ["In", "1d", 0, 0, 0.5]], "relaxed_in": "r²SCAN", "starting_structure": "a calculated one from the Open Quantum Materials Database"}, "ground_state": {"method": "r²SCAN", "program": "our DFT code", "energy_above_hull_meV_per_atom": 6, "magnetic_order": "none"}, "notes_on_the_results": {"notes": ["Within 1.5 eV of the Fermi level the density of states, per eV and atom and averaged over about 0.1 eV, is highest (0.36) at +0.35 eV. Within 1.5 eV of the Fermi level it is lowest (0.17) at −1.15 eV.", "The rest of the states lies in shells that aren't named, such as most elements' outer s, or in no orbital, as between the atoms. At the Fermi level it is so large that the named shells are a poor description. Most metals' empty p shells aren't projected on, so their neighbours' counts and shares take in part of that weight."]}, "run_times": {"this_property": ["Our DFT code, r²SCAN single point with density of states (8 atoms, 384 k-points, 2,475-point k-mesh for the density of states): 22 s on 16 vCPUs (Intel Xeon)."]}}